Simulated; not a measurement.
{"formula": "La2Pt3SnSi4", "space_group": "P-4m2", "property": "plasma frequency and Fermi velocity", "method": {"name": "r²SCAN", "program": "The DFT code and BoltzTraP2 26.3.1", "known_error": "In our tests on 28 metals, its plasma frequencies missed the measured ones by 13% in the median and were mostly too high, most of all in the magnets Fe and FeSn, at 1.7 and 2.6 times the measured."}, "notes": ["BoltzTraP2 interpolated the bands from 1768 irreducible k-points. The sums over the Fermi surface are at 300 K, without spin–orbit coupling. The plasma frequency is Drude's, unscreened. All electrons are taken to have one mean free path λ, which isn't calculated. Correlations that make electrons heavier are left out.", "The remaining notes are on the crystal's structure and ground state.", "r²SCAN puts grey tin, the reference for Sn, about 0.1 eV per atom too far below white tin, the metal (against the real difference in Mehl et al., arXiv:2010.07168). So a metal's formation energy can be about 0.1 eV too high for each Sn atom, as our fit to measured intermetallics also finds, with a wide scatter. That changes its energy above the hull only where elemental Sn is a competing phase."], "values": {"plasma_frequency_eV": 4.06, "rms_fermi_velocity_1e5_m_per_s": 7.02, "resistivity_times_mean_free_path_1e-16_ohm_m2": 22.3, "lowest_plasma_frequency_eV": 2.5, "highest_plasma_frequency_eV": 4.65, "resistivity_times_mean_free_path_along_best_axis_1e-16_ohm_m2": 17.3, "resistivity_times_mean_free_path_along_worst_axis_1e-16_ohm_m2": 54.2}, "structure": {"cell": {"a": 4.331, "c": 10.204}, "sites": [["La", "2g", 0, 0.5, 0.262], ["Pt", "1a", 0, 0, 0], ["Pt", "2g", 0, 0.5, 0.614], ["Sn", "1b", 0.5, 0.5, 0], ["Si", "1c", 0.5, 0.5, 0.5], ["Si", "1d", 0, 0, 0.5], ["Si", "2g", 0, 0.5, 0.8496]], "relaxed_in": "r²SCAN", "starting_structure": "a calculated one from the Alexandria database"}, "ground_state": {"method": "r²SCAN", "program": "dft", "energy_above_hull_meV_per_atom": 52, "magnetic_order": "none"}, "notes_on_the_results": {"notes": ["The plasma frequency is 4.65 eV in the ab plane and 2.50 along c, with a root mean square of 4.06. On their own k-mesh, these sums have 0.25 states per eV and atom at the Fermi level.", "The resistivity times λ is 17.3 × 10⁻¹⁶ Ω m² in the ab plane and 54.2 along c, with a harmonic mean of 22.3."]}, "run_times": {"this_property": ["r²SCAN single point with band energies (10 atoms, 256 k-points, bands at 50 k-points): 28 s on 4 vCPUs (AMD EPYC).", "r²SCAN single point with band energies, 9 runs (10 atoms, 256 k-points): from 15 s (bands at 126 k-points) to 32 s (bands at 884 k-points) on 16 vCPUs (AMD EPYC), summing to 3.8 min.", "BoltzTraP2, band interpolation and Boltzmann transport, 5 runs (10 atoms, 4 bands): from 4 s (50 irreducible k-points) to 23 s (1,768 irreducible k-points) on 4 vCPUs (AMD EPYC), summing to 45 s.", "Together these used 65 vCPU-minutes."]}}